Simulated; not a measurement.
{"formula": "ZrNi5Sb", "space_group": "P4/mmm", "property": "optical response and colour of a metal", "method": {"name": "r²SCAN", "program": "dft", "known_error": "In our tests on 21 metals, its reflectance near 633 nm missed the measured one by 4 percentage points in the median, but by 19 to 28 in copper, TiN and AuAl₂, and in an earlier test by 38 in VN."}, "notes": ["The spectrum is that of independent particles, without local fields or spin–orbit coupling. The free electrons' damping isn't calculated, but taken as 0.1 eV. The transitions between bands are smeared by 0.1 eV, and their lifetimes, which would smooth peaks and dips, are left out.", "A reflectance is a flat surface's at normal incidence, and the colour is that of its mirror reflection in daylight. They and ε are means over polarisations. The film is free-standing and has that mean ε, and the sunlight is AM1.5G. The sphere is far smaller than the wavelength, and a value for a range is a mean over photon energy.", "The lowest plasmon is taken as the first energy at which ε₁ rises through zero with an ε₂ under 2, or under 5 if that zero is sharp. The strongest peak of energy loss can lie far higher. Over 8 eV ε₁ often grazes zero, so the plasmon can be many eV wide, and another zero could have counted. Its energy hasn't been tested against measurement."], "structure": {"cell": {"a": 3.71, "c": 7.204}, "sites": [["Zr", "1a", 0, 0, 0], ["Ni", "1c", 0.5, 0.5, 0], ["Ni", "4i", 0, 0.5, 0.2572], ["Sb", "1d", 0.5, 0.5, 0.5]], "relaxed_in": "r²SCAN", "starting_structure": "a guess, made by putting other elements into a known structure and scaling its cell"}, "values": {"unscreened_plasma_energy_of_free_electrons_eV": 2.21, "least_unscreened_plasma_energy_over_polarisations_eV": 1.89, "polarisation_of_plasmon_and_onset": "across c", "lowest_plasmon_eV": 15.47, "interband_onset_eV": null, "reflectance_percent": {"450 nm": 60, "550 nm": 66, "633 nm": 69, "650 nm": 68}, "permittivity_at_633_nm": {"ε1": -14, "ε2": 43}, "interband_ε2": {"0.5 eV": 37, "0.75 eV": 65, "1 eV": 41, "1.25 eV": 35, "1.5 eV": 43, "2 eV": 38, "3 eV": 13, "5 eV": 7.5}, "plasmonic_quality_−ε1/ε2_at_633_nm": 0.33, "colour_CIELAB": {"L*": 85, "a*": 0, "b*": 5, "C*": 5}, "sunlight_absorbed_by_an_opaque_piece_percent": 38, "daylight_through_a_10_nm_film_percent": 15, "width_of_hyperbolic_range_eV": 0.0, "absorption_of_a_small_sphere_in_water_um2_per_um3": {"400 to 700 nm": 13, "700 to 1350 nm": 2.9}, "mean_interband_ε2_from_800_to_2500_nm": 46}, "ground_state": {"method": "r²SCAN", "program": "dft", "energy_above_hull_meV_per_atom": 145, "magnetic_order": "none"}, "notes_on_the_results": {"notes": ["The free electrons' plasma energy is 2.21 eV (2.4 across c and 1.9 along c). The plasmon is given for light polarised across c, where the crystal conducts best. That polarisation's ε₁ first rises through zero at 0.26 eV, but with an ε₂ of 56 that is too damped to count as a plasmon. The lowest zero that is sharp, or has little loss, is the plasmon at 15.47 eV.", "Up to 8 eV, the mean ε₂ of the transitions between bands has local peaks of 65 at 0.8 eV and 51 at 1.8 eV. For light polarised across c, the ε₂ of the transitions between bands is already over 1 at 0.3 eV, the lowest energy that is looked at, so no onset is given. A clear window, in which it stays under 1 just above the plasmon, is looked for only where the plasmon lies under 5 eV.", "At 633 nm, by axis, ε is −5.3 + 33i across c and −33 + 63i along c. Depending on the polarisation, it reflects 64% across c and 78% along c, a contrast of 14 points.", "The absorption of a small sphere of it in water has no strong, clear peak between 0.5 and 5 eV, but rises to 71 μm² per μm³ by 5 eV. The sphere's plasmon needs ε₁ near −3.5 and a small ε₂.", "From 3.61 eV to 3.84 eV, ε₁ is negative for one polarisation and positive for another. But to count as hyperbolic it has to be larger in size than ε₂ in both, and no such range is 0.05 eV wide. Within that stretch it comes nearest at 3.72 eV, where ε is −1.3 + 14i across c and 1.1 + 14i along c."]}, "run_times": {"this_property": ["r²SCAN single point with independent-particle optics (7 atoms, 576 k-points, 122 bands, k·p interpolation between the k-points): 62 s on 4 vCPUs (AMD EPYC)."]}}